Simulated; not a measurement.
{"formula": "Tb3Fe5O12", "space_group": "Ia-3d", "property": "the elastic constants, and the bulk, shear and Young's moduli", "method": {"name": "small strains, starting from the crystal as relaxed in r²SCAN+D3", "program": "our DFT code", "run_in": "r²SCAN+D3", "as_run": ["Our DFT code strained the relaxed crystal, in r²SCAN+D3."], "in_general": "The cell is strained slightly along each independent direction, its atoms are relaxed, and the elastic constants are read from the stresses, in the ground state's own method and magnetic order. The moduli are Hill's means for a dense polycrystal at 0 K. They say how a perfect crystal gives at first, and nothing of when it yields or breaks. Our DFT code, VASP or ABINIT gives the forces and stresses, and our own scripts fit the constants to them. Outside our DFT code they also relax the atoms, and they correct VASP's stress for its cutoff.", "caveats": ["Our PAW files hold the 4f electrons of Tb in the core, as those of a trivalent ion, so its 4f moments and levels are left out unless a method treats that shell by name."]}, "notes": ["Our DFT code strained the relaxed crystal, in r²SCAN+D3."], "values": {"bulk_modulus_in_GPa": 171, "shear_modulus_in_GPa": 77, "Young's_modulus_in_GPa": 201}, "structure": {"cell": {"a": 12.345}, "sites": [["Tb", "24c", 0.125, 0, 0.25], ["Fe", "16a", 0, 0, 0], ["Fe", "24d", 0.375, 0, 0.25], ["O", "96h", 0.0277, 0.0566, 0.6502]], "relaxed_in": "r²SCAN+D3", "starting_structure": "a measured one from the Crystallography Open Database"}, "notes_on_the_results": {"notes": ["Elastic constants in GPa (atoms relaxed under strains of about 1%): C₁₁ = 277, C₁₂ = 118, C₄₄ = 75.3.", "A polycrystal, by Hill's mean: bulk modulus 171 GPa, shear modulus 76.8 GPa, Young's modulus 201 GPa, Poisson's ratio 0.30."]}, "run_times": {"this_calculation": ["Our DFT code, r²SCAN+D3 relaxation in a fixed cell for the elastic constants, 3 runs (80 atoms, 3×3×3 k-mesh, spin-polarised): from 31 s (3 steps) to 3.1 min (4 steps) on 16 vCPUs, summing to 5.6 min."]}}